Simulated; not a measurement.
{"formula": "Cr3B4", "space_group": "Immm", "property": "a calculation that gave no result", "of": {"calculation": "the phonons' Boltzmann equation", "settings": {"functional": "r2SCAN", "temperature": 300, "grain": 100}}, "method": {"name": "the phonons' Boltzmann equation, for the crystal as relaxed in r²SCAN", "program": "dft"}, "notes": ["The remaining notes are on the crystal's structure and ground state.", "r²SCAN puts the magnetic metals Cr, Fe and Co too low in energy beside many of their compounds, so one that has been made can seem unstable, most of all where that element is among its competing phases.", "r²SCAN can give a metal moments that are too large, or that the real one lacks, and can choose the wrong order."], "caution": "The crystal's structure or ground state is in some doubt; see the notes after the results.", "structure": {"cell": {"a": 2.913, "b": 3.066, "c": 12.849}, "sites": [["Cr", "2a", 0, 0, 0], ["Cr", "4j", 0.5, 0, 0.1853], ["B", "4i", 0, 0, 0.4337], ["B", "4j", 0.5, 0, 0.3592]], "relaxed_in": "r²SCAN", "starting_structure": "a measured one from the Crystallography Open Database"}, "ground_state": {"method": "r²SCAN", "program": "dft", "energy_above_hull_meV_per_atom": 11, "magnetic_order": "antiferromagnetic"}, "notes_on_the_results": {"notes": ["The conductivity isn't settled, since in 21 of the 36 pairs of displaced supercells the electrons settled with other magnetic moments than the crystal's at rest. The supercells have other k-points and another smearing than the ground state, which can change a metal's moments too.", "The remaining notes are on the crystal's structure and ground state.", "In its magnetic order, a distortion strains the crystal by up to 0.5%, which is averaged out in the structure that is given."]}, "run_times": {"this_calculation": ["Drawing of randomly displaced supercells: 1 s on 4 vCPUs (Intel Xeon).", "r²SCAN single point, 64 runs (spin-polarised): from 2.0 min (42 atoms, 48 k-points) to 52 min (70 atoms, 80 k-points) on 16 vCPUs, summing to 7.8 h.", "r²SCAN single point, 11 runs (spin-polarised): from 7.7 min (56 atoms, 36 k-points) to 54 min (70 atoms, 40 k-points) on 32 vCPUs, summing to 4.1 h.", "r²SCAN single point, with its SCF unconverged, 7 runs (70 atoms, spin-polarised): from 12 min to 21 min (both of those: 32 k-points) on 16 vCPUs, summing to 1.8 h.", "r²SCAN single point, unfinished (70 atoms, 48 k-points, spin-polarised): 5.0 h on 32 vCPUs (AMD EPYC).", "Together these used 444 vCPU-hours."]}}